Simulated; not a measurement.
{"formula": "Tl2OsBr4Cl2", "space_group": "C2/m", "property": "magnetic ordering temperature, exchange couplings and magnons", "method": {"name": "r²SCAN+rVV10 fit to collinear orders' energies, with a classical Monte Carlo", "program": "The DFT code and UppASD 6.0.2", "known_error": "On insulators in our tests, it came within a quarter of the measured ordering temperature for 8 of 17, and was mostly too high."}, "notes": ["The couplings are from the energies of collinear orders, with the relaxed crystal held. 16 runs were made, in cells of up to 36 atoms. The k-meshes have 24 to 48 points.", "The magnons are from linear spin-wave theory without anisotropy.", "The Curie–Weiss temperature is much rougher than an ordering temperature, and can have the wrong sign where couplings compete.", "A coupling's neighbours are the number of such pairs that an atom of its first site has, on average.", "With the same couplings, quantum spins S would have mean-field and Curie–Weiss temperatures (S + 1)/S times as large as these classical ones.", "The values leave out spin–orbit coupling.", "The remaining notes are on the crystal's structure and ground state.", "Without a U, the gap in r²SCAN+rVV10 of a compound with moments on an open d shell can be several times too narrow.", "The magnetic orders were compared without spin–orbit coupling, which is strong on Os, and can change which is lowest.", "r²SCAN+rVV10 can choose the wrong magnetic order, or give one to a crystal that really has none."], "values": {"neel_temperature_K": 62, "mean_field_temperature_K": 83, "curie_weiss_temperature_K": -104, "model_keeps_the_order": true, "magnon_bandwidth_meV": 24, "fastest_magnon_speed_km_per_s": 17, "slowest_magnon_speed_km_per_s": 12, "mean_spins_with_what_they_induce_μB": {"Os": 2.0}, "chief_couplings": [{"pair": "Os–Os", "distance_Å": 6.92, "neighbours": 4, "spins": "opposed", "J_meV": -2.98}, {"pair": "Os–Os", "distance_Å": 6.99, "neighbours": 4, "spins": "opposed", "J_meV": -3.06}, {"pair": "Os–Os", "distance_Å": 7.34, "neighbours": 2, "spins": "parallel", "J_meV": -0.81}, {"pair": "Os–Os", "distance_Å": 7.49, "neighbours": 2, "spins": "parallel", "J_meV": -0.52}]}, "structure": {"cell": {"a": 11.744, "b": 7.341, "c": 7.486, "beta": 128.86}, "sites": [["Tl", "4i", 0.249, 0, 0.7264], ["Os", "2a", 0, 0, 0], ["Br", "8j", 0.0225, 0.2401, 0.7864], ["Cl", "4i", 0.2495, 0, 0.2821]], "relaxed_in": "r²SCAN+rVV10", "starting_structure": "a calculated one from the Alexandria database"}, "ground_state": {"method": "r²SCAN+rVV10", "program": "dft", "energy_above_hull_meV_per_atom": 0, "magnetic_order": "antiferromagnetic"}, "notes_on_the_results": {"notes": ["They are fitted to E = −Σ J e·e over pairs of unit vectors, so a positive J favours parallel spins. There are 5 couplings, out to 9.1 Å, which take in those of longer bonds. Of the couplings, 1 is too small to tell from none, and taken as none. The fit misses the energies by 0.23 meV per spin, where those energies span 24 meV per spin.", "All of one atom's couplings add up to: Os +21.5 meV. In such a sum each counts as positive where it favours this order. In the model, parallel spins lie 24 meV per spin above this order, with the structure held.", "In the model this order is stable against every small turn, so no spiral, canting or other order lies lower."]}, "run_times": {"this_property": ["r²SCAN+rVV10 single point, 16 runs (spin-polarised): from 10 s (18 atoms, 36 k-points) to 44 s (36 atoms, 24 k-points) on 16 vCPUs, summing to 5.3 min.", "UppASD, classical Heisenberg Monte Carlo temperature scan with the model's ground state and spin waves (2 spins and 12 couplings per cell, supercells of some thousands of spins): 16 s on 16 vCPUs (Intel Xeon).", "Together these used 90 vCPU-minutes."]}}